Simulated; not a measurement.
{"formula": "BaPuCl5", "space_group": "C2/c", "property": "orbital make-up of the electronic states", "method": {"name": "r²SCAN+U (U = 1 eV on Pu), with Löwdin's projections of the states", "program": "dft", "known_error": "We haven't tested it with a U on an f shell, and without a U another choice of orbitals often changes a share by 10 to 60% of itself, and typically moves a centre by 0.1 eV, or by 0.3 for an early metal's d and 0.7 for a metal's p."}, "notes": ["The DFT code projects the states on free atoms' orbitals, made orthogonal by Löwdin's method, and our own script averages over energy, so counts and shares are approximate.", "A shell's centre is the mean energy of the middle 80% of its filled states, over all its element's atoms, and its marks are the means around their 10% and 90% points. Its count includes its share of the bonds, so a formally empty shell has one too.", "Energies are from the valence-band top, and states are counted down to −12 eV, or −17 for Ba 5p, Pu 6d and Cl 3p. A shell may have gaps between its marks, so its centre is a mean and needn't be a level. Weight in a distant band can pull a mark far out, and the centre too.", "The U lowers the filled states of the shell that it acts on and raises the empty ones, so these figures depend on its size.", "In reality the 5f states of Pu are much changed by spin–orbit coupling and by correlation, which are left out, so their figures are only a rough guide.", "The shares of the highest filled and the lowest empty state are means over any states that are degenerate with them. Those within 0.3 eV can differ, since a flatter band nearby can outweigh that state.", "The rest of the states lies in shells that aren't named, such as most elements' outer s, or in no orbital, as between the atoms. Most metals' empty p shells aren't projected on, so their neighbours' counts and shares take in part of that weight.", "The empty d shell of Ba is projected on for the shares, and not for the counts.", "The d shells of Ba and Pu are wide enough to take in part of the neighbours' states, so their weight in the filled states can be too high.", "These states are calculated without spin–orbit coupling, which would split Ba 5p.", "The remaining notes are on the crystal's structure and ground state.", "With spin–orbit coupling a gap in r²SCAN+U is usually too narrow, so it needn't be nearer the real one than the gap without.", "r²SCAN+U can choose the wrong magnetic order, or give one to a crystal that really has none."], "caution": "The crystal's structure or ground state is in some doubt; see the notes after the results.", "values": {"filled_shells": {"Ba 5p": {"electrons_per_atom": 6.0, "centre_eV": -12.19, "lower_mark_eV": -12.7, "upper_mark_eV": -12.1}, "Pu 6d": {"electrons_per_atom": 1.7, "centre_eV": null, "lower_mark_eV": null, "upper_mark_eV": -2.5}, "Pu 5f": {"electrons_per_atom": 5.2, "centre_eV": -0.61, "lower_mark_eV": -2.3, "upper_mark_eV": 0.0}, "Cl 3p": {"electrons_per_atom": 5.5, "centre_eV": -2.65, "lower_mark_eV": -3.7, "upper_mark_eV": -1.8}}, "shares_within_0.3_eV_of_the_valence_band_top_percent": {"Pu 5f": 92, "Cl 3p": 7, "the rest": 1}, "shares_within_0.3_eV_of_the_conduction_band_bottom_percent": {"Pu 5f": 92, "Cl 3p": 6, "the rest": 2}, "shares_of_the_highest_filled_state_percent": {"Pu 5f": 96, "Cl 3p": 3, "the rest": 1}, "shares_of_the_lowest_empty_state_percent": {"Pu 5f": 94, "Cl 3p": 4, "the rest": 2}, "other_spins_edge_below_the_valence_band_top_eV": 1.59, "other_spins_edge_above_the_conduction_band_bottom_eV": 1.65, "top_and_bottom_have_opposite_spins": false}, "structure": {"cell": {"a": 12.506, "b": 8.861, "c": 10.587, "beta": 114.99}, "sites": [["Ba", "4e", 0, 0.4523, 0.25], ["Pu", "4a", 0, 0, 0], ["Cl", "4e", 0, 0.0926, 0.25], ["Cl", "8f", 0.0246, 0.3048, 0.9782], ["Cl", "8f", 0.2335, 0.0409, 0.6248]], "relaxed_in": "r²SCAN+U (U = 1 eV on Pu)", "starting_structure": "a calculated one from the Alexandria database"}, "ground_state": {"method": "r²SCAN+U", "program": "dft", "energy_above_hull_meV_per_atom": 86, "magnetic_order": "ferromagnetic", "kind_of_order_is_decided_in_this_method": false}, "notes_on_the_results": {"notes": ["Part of Pu 6d lies far down, among the s bands, which pull its lower mark down to −15.1 eV, and can pull its centre too, which comes out at −5.82 eV, so neither is given as a value.", "The highest energy at which Ba 5p holds most of the states is −12.02 eV, and the next band begins 7.15 eV above that.", "The remaining notes are on the crystal's structure and ground state.", "The ground state's moments on plutonium are the spins alone, without the orbital moments that spin–orbit coupling brings. The real moments on plutonium, and their order, may be quite different, or they may vanish.", "The magnetic order is undecided, since the lowest states are too close to rank with confidence.", "The electrons with a U may settle in several states, and this is the lowest that a search found in this cell."]}, "run_times": {"this_property": ["r²SCAN+U single point with density of states, 2 runs (14 atoms, 48 k-points, 384-point k-mesh for the density of states, spin-polarised): 3.4 to 3.7 min each on 16 vCPUs (Intel Xeon).", "Of these, the runs added for the analysis of the shells (methods run: r²SCAN+U) used 59 vCPU-minutes.", "Of these, the runs added for the analysis of the band edges (methods run: r²SCAN+U) used 54 vCPU-minutes.", "A calculation may also rest on runs that weren't added for it."]}}